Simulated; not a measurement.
{"formula": "MgHgTe2", "space_group": "Pmn2_1", "property": "Seebeck coefficient against doping and temperature", "of": {"carriers": "electrons"}, "method": {"name": "Boltzmann equation at a constant relaxation time, on r²SCAN's bands with spin–orbit coupling and without rVV10", "program": "The DFT code and BoltzTraP2 26.3.1", "known_error": "In our tests on 18 doped crystals with gaps under 1 eV in r²SCAN, it missed 76 measured coefficients by 24 μV/K in the median, and nine in ten by under 100. Our checks add no k-points between the lines that a note describes, so a value can occasionally be off by several times what they show, above all where many bands cross near an edge, as in a supercell."}, "notes": ["Each mass is that of one parabolic band with as many electrons and the same conductivity or Seebeck coefficient. Those are of the electrons alone, and count the undoped crystal's own among them.", "The values without an axis are for grains of all orientations side by side.", "While one sign of carrier conducts, the coefficient depends on how the relaxation time changes with energy, and not on its length. The second set of values has scattering in proportion to the density of states, which in doped crystals missed measurements by more, nearly always falling short, and sometimes had the wrong sign.", "Doping only moves the Fermi level in the static crystal's bands, which is crude at 10²¹ per cm³. Phonon drag and polarons are left out, and whether the crystal can be so doped or so heated isn't calculated.", "The remaining notes are on the crystal's structure and ground state.", "Without spin–orbit coupling, a narrow gap in r²SCAN+rVV10 of a compound of Sb, Te, Hg or Tl can be too wide as well as too narrow.", "With spin–orbit coupling a gap in r²SCAN+rVV10 is usually too narrow, so it needn't be nearer the real one than the gap without."], "caution": "Some of these results are doubtful; see the notes after them.", "structure": {"cell": {"a": 4.598, "b": 9.135, "c": 6.483}, "sites": [["Mg", "2a", 0, 0.1231, 0], ["Hg", "2a", 0, 0.6255, 0.0043], ["Te", "2a", 0, 0.3714, 0.2505], ["Te", "2a", 0, 0.8793, 0.2586]], "relaxed_in": "r²SCAN+rVV10", "starting_structure": "a calculated one from the Alexandria database"}, "values": {"net_doping_per_cm3": [1e+18, 1e+19, 1e+20, 1e+21], "seebeck_coefficient_microvolt_per_K": {"300 K": [-217, -75, -23, null], "600 K": [-310, -138, -51, null], "900 K": [-367, -192, -86, null]}, "seebeck_coefficient_with_scattering_by_density_of_states_microvolt_per_K": {"300 K": [-166, -35, 8, null], "600 K": [-247, -78, 13, null], "900 K": [-298, -117, 7, null]}, "seebeck_coefficient_by_axis_microvolt_per_K": {"a": {"300 K": [-218, -76, -27, null], "600 K": [-312, -141, -63, null], "900 K": [-371, -199, -107, null]}, "b": {"300 K": [-216, -75, -21, null], "600 K": [-309, -137, -44, null], "900 K": [-367, -188, -71, null]}, "c": {"300 K": [-216, -74, -19, null], "600 K": [-308, -136, -39, null], "900 K": [-362, -185, -65, null]}}, "conductivity_over_relaxation_time_1e18_per_ohm_m_s": {"300 K": [0.23, 1.9, 10, null], "600 K": [0.2, 1.8, 10, null], "900 K": [0.17, 1.6, 9.3, null]}, "conductivity_over_relaxation_time_by_axis_1e18_per_ohm_m_s": {"a": {"300 K": [0.28, 2.4, 14, null], "600 K": [0.25, 2.2, 14, null], "900 K": [0.22, 2.0, 13, null]}, "b": {"300 K": [0.21, 1.8, 9.2, null], "600 K": [0.18, 1.6, 8.7, null], "900 K": [0.16, 1.4, 7.9, null]}, "c": {"300 K": [0.2, 1.7, 8.2, null], "600 K": [0.17, 1.5, 7.8, null], "900 K": [0.15, 1.3, 7.0, null]}}, "undoped_seebeck_coefficient_microvolt_per_K": {"600 K": -450, "900 K": -295}, "undoped_seebeck_coefficient_with_scattering_by_density_of_states_microvolt_per_K": {"600 K": -699, "900 K": -462}, "undoped_seebeck_coefficient_by_axis_microvolt_per_K": {"a": {"600 K": -322, "900 K": -220}, "b": {"600 K": -631, "900 K": -412}, "c": {"600 K": -482, "900 K": -300}}, "undoped_conductivity_over_relaxation_time_1e18_per_ohm_m_s": {"600 K": 0.00099, "900 K": 0.027}, "undoped_conductivity_over_relaxation_time_by_axis_1e18_per_ohm_m_s": {"a": {"600 K": 0.0013, "900 K": 0.036}, "b": {"600 K": 0.00081, "900 K": 0.022}, "c": {"600 K": 0.00083, "900 K": 0.022}}, "undoped_carriers_of_each_sign_per_cm3": {"600 K": 4000000000000000.0, "900 K": 1.3e+17}, "fermi_level_above_the_conduction_band_bottom_eV": {"300 K": [0.01, 0.13, 0.44, null], "600 K": [-0.05, 0.11, 0.42, null], "900 K": [-0.14, 0.07, 0.39, null]}, "conductivity_mass_in_electron_masses": {"300 K": [0.12, 0.15, 0.27, null], "600 K": [0.14, 0.16, 0.28, null], "900 K": [0.16, 0.18, 0.3, null]}, "seebeck_mass_in_electron_masses": {"300 K": [0.11, 0.12, 0.17, null], "600 K": [0.12, 0.13, 0.19, null], "900 K": [0.13, 0.14, 0.22, null]}, "highest_power_factor_over_relaxation_time_1e10_W_per_m_K2_s": {"300 K": 1.3, "600 K": 3.4, "900 K": 9.2}, "doping_at_that_power_factor_per_cm3": {"300 K": 3e+18, "600 K": 1e+19, "900 K": 2e+20}, "seebeck_coefficient_at_that_power_factor_microvolt_per_K": {"300 K": -137, "600 K": -136, "900 K": -82}, "with_a_coefficient_of_at_least_100_microvolt_per_K": {"highest_power_factor_over_relaxation_time_1e10_W_per_m_K2_s": {"900 K": 6.4}, "doping_at_that_power_factor_per_cm3": {"900 K": 6e+19}, "seebeck_coefficient_at_that_power_factor_microvolt_per_K": {"900 K": -100}}, "gap_of_these_bands_eV": 0.83}, "ground_state": {"method": "r²SCAN+rVV10", "program": "dft", "energy_above_hull_meV_per_atom": 12, "magnetic_order": "none"}, "notes_on_the_results": {"notes": ["The bands have a gap of 0.83 eV, against a gap of 1.01 eV without spin–orbit coupling.", "Within 0.3 eV of their bottom, the conduction bands have minima at Γ (one valley).", "The sums count the calculated bands' states within 1.2 eV of the band edges, with BoltzTraP2's limit on the Fermi function's argument (fd._FD_XMAX) set to 60. For the second set, our script finds the mean squared velocity at each energy in bins of 0.005 meV, on up to eight randomly shifted k-meshes.", "BoltzTraP2 interpolated the bands from 561 k-points that symmetry leaves distinct, and misses further points near the edges by about 1 meV. The crystal's lattice planes lie up to 9.1 Å apart, so each k-point near a band edge was put on a line of 16 across the zone, at right angles to those planes. As a check, the sums were repeated with lines of half as many, and with a Fourier series that is smoother from one line to the next, each time with other random shifts. That changes the given tables of Seebeck coefficients and conductivities by 1% or less, with a coefficient's size taken as at least 86 μV/K and at most 500.", "The undoped values hang on the gap, and the coefficient above all on the assumption that electrons and holes have the same relaxation time. At 600 K they hold only for a perfect crystal, since a real one's defects can outnumber so few carriers. At 300 K so few carriers cross the gap that they aren't given.", "A null Seebeck coefficient at one doping is where the Fermi level would lie over 0.5 eV beyond the gap, which wasn't calculated.", "The highest power factor is sought among the dopings of 10¹⁷ to 10²¹ per cm³ that give the coefficient the carriers' own sign, and leave the Fermi level within 0.5 eV of the gap. At 900 K it is still rising at one of those limits. At 900 K its coefficient is under 100 μV/K in size, so the carriers' own conduction of heat would leave a poor thermoelectric."]}, "run_times": {"this_property": ["r²SCAN single point, 2 runs (8 atoms): 10 s (36 k-points) and 19 s (140 k-points) on 4 vCPUs (AMD EPYC).", "r²SCAN single point with band energies, 2 runs (8 atoms, 36 k-points): 16 s (bands at 15 k-points) and 27 s (bands at 78 k-points) on 4 vCPUs (AMD EPYC).", "r²SCAN+SOC single point with band energies, 4 runs (8 atoms, 36 k-points): from 17 s (bands at 36 k-points) to 31 s (bands at 69 k-points) on 16 vCPUs (AMD EPYC), summing to 95 s.", "r²SCAN+SOC single point with band energies, 2 runs (8 atoms, 36 k-points): 70 s (bands at 196 k-points) and 1.9 min (bands at 195 k-points) on 16 vCPUs (Intel Xeon).", "BoltzTraP2, band interpolation and Boltzmann transport, 3 runs (8 atoms, 12 bands): from 18 s to 28 s (both of those: 561 irreducible k-points) on 4 vCPUs (AMD EPYC), summing to 69 s.", "BoltzTraP2, band interpolation and search for valleys (8 atoms, 12 bands, 176 irreducible k-points): 9 s on 4 vCPUs (AMD EPYC).", "Together these used 84 vCPU-minutes."]}}